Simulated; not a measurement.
{"formula": "AsTeCl", "space_group": "P3m1", "property": "phonon spectrum", "method": {"name": "harmonic phonons by finite displacements in r²SCAN+rVV10", "program": "The DFT code for the forces and phonopy 4.13 for the dynamical matrices, with our own scripts for the force constants, their interpolation and the sums", "known_error": "In our tests of r²SCAN on insulators without moments, the highest optical frequency at Γ, without any longitudinal shift, was typically 1.3% from the measured one (91 crystals) and the entropy at 298 K 1.2% (62), with nine in ten within about 6 and 4%, but one soft polar mode was 30% too low. Those tests had phonopy's usual interpolation, and not this one, which hasn't been tested against measurement. It's least sure for the softest sound waves, which it can make too stiff or too soft, and so for the displacements, above all in layers, chains or molecules."}, "notes": ["The force constants are from frozen waves at 8 distinct wavevectors, on a superlattice that is at least 12 Å across.", "The LO–TO splitting is from Born charges and ε∞ found by perturbation theory with r²SCAN.", "The optical frequencies at Γ are without the shift of the longitudinal modes.", "The sums over the modes are given whether or not the crystal survives to each temperature, and leave out anharmonicity and thermal expansion.", "An instability between the calculated wavevectors could be missed, as could a weak one to a uniform strain.", "The Debye temperature is that of a Debye spectrum with the same mean frequency, and can lie far from the usual one, which rests on the sound waves.", "The values leave out spin–orbit coupling.", "The remaining notes are on the crystal's structure and ground state.", "The gap in r²SCAN+rVV10 is typically 20 to 30% too narrow, by our tests.", "With spin–orbit coupling a gap in r²SCAN+rVV10 is usually too narrow, so it needn't be nearer the real one than the gap without."], "caution": "Some of these results are doubtful; see the notes after them.", "structure": {"cell": {"a": 3.892, "c": 6.114}, "sites": [["As", "1a", 0, 0, 0], ["Te", "1b", "1/3", "2/3", 0.2601], ["Cl", "1c", "2/3", "1/3", 0.7294]], "relaxed_in": "r²SCAN+rVV10", "starting_structure": "a calculated one from the Alexandria database"}, "values": {"has_imaginary_modes": false, "highest_frequency_cm-1": 262, "optical_frequencies_at_gamma_cm-1": [91, 91, 154, 162, 162, 246], "highest_longitudinal_frequency_at_gamma_cm-1": 257, "frequencies_at_zone_boundary_cm-1": {"A": [25, 25, 57, 112, 112, 160, 160, 176, 262], "L": [64, 70, 82, 91, 105, 147, 154, 163, 218], "M": [67, 75, 91, 98, 102, 151, 155, 165, 219]}, "dispersion_cm-1": {"(ζ, 0, 0)": {"ζ = 0": [0, 0, 0, 91, 154, 154, 162, 197, 246], "ζ = 1/8*": [23, 30, 50, 93, 148, 156, 159, 197, 235], "ζ = 1/4": [43, 53, 86, 95, 130, 156, 156, 188, 218], "ζ = 3/8*": [63, 69, 99, 99, 104, 153, 154, 170, 218], "ζ = 1/2": [67, 75, 91, 98, 102, 151, 155, 165, 219]}, "(ζ, ζ, 0)": {"ζ = 0": [0, 0, 0, 91, 154, 154, 162, 197, 246], "ζ = 1/6*": [43, 66, 88, 104, 122, 151, 156, 190, 206], "ζ = 1/4": [60, 76, 92, 99, 115, 145, 160, 173, 193], "ζ = 1/3*": [69, 72, 84, 103, 121, 141, 163, 175, 179], "ζ = 1/2": [67, 75, 91, 98, 102, 151, 155, 165, 219]}, "(0, 0, ζ)": {"ζ = 0": [0, 0, 0, 91, 91, 162, 162, 187, 257], "ζ = 1/8*": [13, 13, 21, 94, 94, 161, 161, 185, 257], "ζ = 1/4*": [21, 21, 40, 101, 101, 161, 161, 182, 259], "ζ = 3/8*": [24, 24, 53, 109, 109, 160, 160, 178, 261], "ζ = 1/2": [25, 25, 57, 112, 112, 160, 160, 176, 262]}}, "density_of_states": {"bin_width_cm-1": 20, "percent_of_modes": [0, 3, 7, 13, 17, 11, 4, 20, 10, 6, 7, 1, 1, 0]}, "mean_frequency_cm-1": 124, "mean_frequency_by_element_cm-1": {"As": 139, "Te": 109, "Cl": 124}, "debye_temperature_of_the_mean_frequency_K": 238, "widest_gap_cm-1": 0, "zero_point_energy_meV_per_atom": 23.1, "vibrational_free_energy_meV_per_atom": {"50 K": 22, "100 K": 16, "200 K": -9, "298 K": -46, "600 K": -203, "1000 K": -472}, "vibrational_entropy_J_per_K_mol_atoms": {"50 K": 6.0, "100 K": 16.4, "200 K": 31.3, "298 K": 40.7, "600 K": 57.8, "1000 K": 70.5}, "isochoric_heat_capacity_J_per_K_mol_atoms": {"50 K": 10.7, "100 K": 18.9, "200 K": 23.1, "298 K": 24.1, "600 K": 24.7, "1000 K": 24.9}, "isochoric_specific_heat_at_298_K_J_per_g_K": 0.304, "mean_on_site_force_constant_N_per_m": {"As": 102, "Te": 109, "Cl": 34}, "rms_displacement_along_one_axis_at_298_K_Å": {"As": 0.114, "Te": 0.105, "Cl": 0.14}, "rms_displacement_along_one_axis_at_0_K_Å": {"As": 0.046, "Te": 0.04, "Cl": 0.065}, "rms_displacement_by_axis_at_298_K_Å": {"As": {"c": 0.13, "perpendicular to c": 0.105}, "Te": {"c": 0.114, "perpendicular to c": 0.1}, "Cl": {"c": 0.124, "perpendicular to c": 0.148}}}, "ground_state": {"method": "r²SCAN+rVV10", "program": "dft", "energy_above_hull_meV_per_atom": 0, "magnetic_order": "none"}, "notes_on_the_results": {"notes": ["For the interpolation, each force constant, apart from the dipoles' part, which is summed by Ewald's method, is shared among its pair's periodic images, with weights that fall as the seventh power of their distance, and the shares are then adjusted to meet Born and Huang's conditions of rotational invariance and zero stress. That leaves the modes at the superlattice's own wavevectors as they were calculated.", "The zone's boundary is listed only where a wave doubles the cell. The softest mode there has 53% of its kinetic energy on Te and 41% on As, and moves the atoms mostly perpendicular to c. As moves furthest.", "The spectrum has no gap wider than 6 cm⁻¹.", "The displacements are rough, since they rest on long waves that slide layers, chains or molecules past one another.", "The dispersion's lines are in the reciprocal axes of the conventional cell, and run from Γ up to the wave that doubles the primitive cell. A point with * is interpolated, which is least sure for the lowest branches, and can make a real mode imaginary, or an imaginary one real. At ζ = 0 the longitudinal modes have their shift for that direction."]}, "run_times": {"this_property": ["r²SCAN+rVV10 single point, 22 runs: from 6 s (3 atoms, 384 k-points) to 43 s (6 atoms, 192 k-points) on 4 vCPUs (Intel Xeon), summing to 10 min.", "r²SCAN+rVV10 single point, 22 runs (12 atoms, 96 k-points): 8 to 41 s each on 16 vCPUs, summing to 7.5 min.", "r²SCAN DFPT permittivity and Born charges with their ground state (3 atoms, 320 k-points, further k-points of its own for the field's response): 26 s on 4 vCPUs (Intel Xeon).", "phonopy, phonon spectrum and thermal properties from given force constants (3 atoms): 2 s on 4 vCPUs (AMD EPYC).", "phonopy, phonon spectrum and thermal properties from given force constants (3 atoms): 4 s on 1 vCPU (Intel Xeon).", "phonopy, phonon density of states from given force constants (3 atoms): 2 s on 1 vCPU (Intel Xeon).", "phonopy, phonon dispersion from given force constants (3 atoms): 1 s on 1 vCPU (Intel Xeon).", "Together these used 2.7 vCPU-hours."]}}